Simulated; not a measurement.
{"formula": "Nd7S6Cl9", "space_group": "P2/c", "property": "electric field gradients and quadrupole couplings", "method": {"name": "r²SCAN+rVV10", "program": "our DFT code", "known_error": "In our tests on 74 crystals, 83 quadrupole couplings of various elements lay typically 10% from the measured ones, and within 25% four times in five, though small ones can be far off."}, "notes": ["The gradients are for atoms at rest. Vzz is the tensor's principal value of largest size. A coupling is the size of eQVzz/h, for the isotope's tabulated quadrupole moment Q (Stone, IAEA, INDC(NDS)-0833, 2021). A site's number counts its element's sites in the structure's order.", "Any hyperfine field from the 4f moments of Nd is left out.", "The remaining notes are on the crystal's structure and ground state.", "Nd is calculated as trivalent, with its 4f electrons held in the core, so their moment and levels are left out. Its PAW file is pslibrary's, regenerated with an added f projector that was set by agreement with VASP.", "The gap in r²SCAN+rVV10 is usually too narrow, but the 4f levels that are left out, above all Pr's and Tb's, can really lie inside a wide gap, and make the real one narrower still."], "caution": "Some of these results are doubtful; see the notes after them.", "structure": {"cell": {"a": 24.327, "b": 6.672, "c": 6.964, "beta": 97.73}, "sites": [["Nd", "2e", 0, 0.2134, 0.25], ["Nd", "4g", 0.1434, 0.1959, 0.8785], ["Nd", "4g", 0.2849, 0.1961, 0.3632], ["Nd", "4g", 0.4231, 0.2186, 0.0082], ["S", "4g", 0.0715, 0.0384, 0.5752], ["S", "4g", 0.2175, 0.0556, 0.6191], ["S", "4g", 0.361, 0.0551, 0.6883], ["Cl", "2f", 0.5, 0.944, 0.25], ["Cl", "4g", 0.0598, 0.4561, 0.9424], ["Cl", "4g", 0.1895, 0.4336, 0.2318], ["Cl", "4g", 0.3207, 0.4185, 0.0345], ["Cl", "4g", 0.4442, 0.3851, 0.3864]], "relaxed_in": "r²SCAN+rVV10", "starting_structure": "a measured one from the Crystallography Open Database"}, "values": {"sites": {"Nd1": {"Vzz_1e21_V_per_m2": null}, "Nd2": {"Vzz_1e21_V_per_m2": null}, "Nd3": {"Vzz_1e21_V_per_m2": null}, "Nd4": {"Vzz_1e21_V_per_m2": null}, "S1": {"Vzz_1e21_V_per_m2": -1.77, "asymmetry": 0.72, "isotope": "33S", "quadrupole_coupling_size_MHz": 2.96, "highest_NQR_line_MHz": 1.6}, "S2": {"Vzz_1e21_V_per_m2": 1.22, "asymmetry": 0.34, "isotope": "33S", "quadrupole_coupling_size_MHz": 2.05, "highest_NQR_line_MHz": 1.05}, "S3": {"Vzz_1e21_V_per_m2": -1.08, "asymmetry": 0.15, "isotope": "33S", "quadrupole_coupling_size_MHz": 1.81, "highest_NQR_line_MHz": 0.911}, "Cl1": {"Vzz_1e21_V_per_m2": 2.4, "asymmetry": 0.34, "Vzz_axis": "at 29° to its shortest bond (to Nd)", "isotope": "35Cl", "quadrupole_coupling_size_MHz": 4.74, "highest_NQR_line_MHz": 2.41}, "Cl2": {"Vzz_1e21_V_per_m2": -5.38, "asymmetry": 0.78, "Vzz_axis": "at 80° to its shortest bond (to Nd)", "isotope": "35Cl", "quadrupole_coupling_size_MHz": 10.6, "highest_NQR_line_MHz": 5.83}, "Cl3": {"Vzz_1e21_V_per_m2": -5.96, "asymmetry": 0.48, "Vzz_axis": "at 84° to its shortest bond (to Nd)", "isotope": "35Cl", "quadrupole_coupling_size_MHz": 11.8, "highest_NQR_line_MHz": 6.1}, "Cl4": {"Vzz_1e21_V_per_m2": -5.84, "asymmetry": 0.44, "Vzz_axis": "at 89° to its shortest bond (to Nd)", "isotope": "35Cl", "quadrupole_coupling_size_MHz": 11.5, "highest_NQR_line_MHz": 5.95}, "Cl5": {"Vzz_1e21_V_per_m2": -4.61, "asymmetry": 0.9, "Vzz_axis": "at 79° to its shortest bond (to Nd)", "isotope": "35Cl", "quadrupole_coupling_size_MHz": 9.11, "highest_NQR_line_MHz": 5.14}}}, "ground_state": {"method": "r²SCAN+rVV10", "program": "our DFT code", "energy_above_hull_meV_per_atom": 27, "magnetic_order_without_4f_moments": "none"}, "notes_on_the_results": {"notes": ["In 10²¹ V/m², Vzz comes out as +4.48 (asymmetry 0.35) at Nd1, −6.4 (asymmetry 0.86) at Nd2, +5.4 (asymmetry 0.30) at Nd3 and +9.02 (asymmetry 0.32) at Nd4. That isn't given as a value, since the 4f electrons are frozen as a round shell, which leaves out their own gradient.", "By Löwdin's projections, Cl2's p orbital along the axis of Vzz holds 1.90 electrons, and the two across it 1.79 each on average; Cl3's p orbital along the axis of Vzz holds 1.91 electrons, and the two across it 1.80 each on average; Cl4's p orbital along the axis of Vzz holds 1.90 electrons, and the two across it 1.79 each on average. These counts move charge from anions to cations, so they compare only between sites with like neighbours, and to about 0.03 electron. In our tests an imbalance of under 0.2 electron followed the gradient poorly.", "Where the asymmetry is near 1, Vzz's sign and axis say little."]}, "run_times": {"this_property": ["Our DFT code, r²SCAN+rVV10 single point with electric field gradients (44 atoms, 40 k-points): 35 s on 16 vCPUs (AMD EPYC).", "Our DFT code, r²SCAN+rVV10 single point (44 atoms, 40 k-points): 55 s on 16 vCPUs (AMD EPYC).", "Together these used 24 vCPU-minutes."]}}